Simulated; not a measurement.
{"formula": "CuBSe2", "space_group": "Pna2_1", "property": "lattice thermal conductivity", "of": {"temperature_K": 300}, "method": {"name": "the phonons' Boltzmann equation with three-phonon, four-phonon and isotope scattering, and wave-like tunnelling between branches, on forces from r²SCAN", "program": "The DFT code, phono3py 4.13 and FourPhonon 1.3, with our own scripts for the force constants", "known_error": "In our test of r²SCAN near 300 K on 44 crystals that are bonded in three dimensions, it lay typically 13% above single crystals' measured values and 50% above polycrystals', and one in ten was off by a factor of 2."}, "notes": ["The crystal is taken as perfectly ordered, and any mixing of its elements on one kind of site, as in a solid solution, would usually lower the conductivity, and greatly if their masses differ widely.", "The conductivity is a mean over directions, for the perfect lattice as it is at 0 K, whether or not that survives to this temperature.", "The force constants were fitted to the forces in 86 randomly displaced supercells, with Born charges found by perturbation theory with r²SCAN.", "The strongest bonds set the cubic forces' share, which says little of a loosely held atom.", "The carriers' medians are weighted by the heat that each mode carries, and that of the free path needn't be the product of the other two. These medians follow whichever modes still carry the heat, so more scattering can raise them.", "Branches are counted from the lowest at each wavevector.", "The phonons' mesh has 441 wavevectors, and a listed mode's share of the heat is that of all its equivalent wavevectors together. The modes nearest Γ also stand for the longer waves that the mesh misses, so their shares, and those of the lowest frequencies, depend on the mesh.", "Tunnelling between branches is in the conductivity, and is left out of the shares of the heat and of the medians.", "An element's sites are numbered in the order in which the structure lists them.", "Wavevectors q are in the reciprocal axes of the conventional cell.", "The remaining notes are on the crystal's structure and ground state.", "r²SCAN puts Cu's and Ag's filled d levels too high, so such a compound's gap is typically 0.6 to 1.1 eV too narrow, and can close."], "structure": {"cell": {"a": 6.137, "b": 7.381, "c": 5.986}, "sites": [["Cu", "4a", 0.0876, 0.1257, 0], ["B", "4a", 0.0647, 0.6266, 0.0084], ["Se", "4a", 0.0577, 0.6044, 0.6558], ["Se", "4a", 0.1072, 0.144, 0.607]], "relaxed_in": "r²SCAN", "starting_structure": "a calculated one from the Alexandria database"}, "values": {"conductivity_W_per_m_K": 6.9, "conductivity_by_axis_W_per_m_K": {"a": 6.7, "b": 6.3, "c": 7.8}, "isotopically_pure_conductivity_W_per_m_K": 7.1, "conductivity_in_100_nm_grains_W_per_m_K": 2.9, "conductivity_by_axis_within_one_100_nm_grain_W_per_m_K": {"a": 2.9, "b": 2.7, "c": 3.2}, "frequency_below_which_heat_is_carried_in_100_nm_grains_cm-1": {"50%": 55, "90%": 166}, "percent_of_heat_by_the_lowest_three_branches_in_100_nm_grains": 74, "lattice_thermal_diffusivity_mm2_per_s": 3.3, "isochoric_heat_capacity_MJ_per_m3_K": 2.09, "heat_carriers": {"median_free_path_nm": 160, "median_speed_km_per_s": 2.8, "median_lifetime_ps": 47, "percent_of_heat_capacity_that_carries_half_the_heat": 0.3}, "frequency_below_which_heat_is_carried_cm-1": {"50%": 41, "90%": 81}, "percent_of_heat_by_frequency_cm-1": {"0 to 20": 14, "20 to 40": 33, "40 to 60": 32, "60 to 80": 10, "80 to 100": 2, "100 to 120": 1, "120 to 140": 0, "140 to 160": 2, "over 160": 5}, "percent_of_heat_by_branch": {"1": 35, "2": 32, "3": 22, "4": 1, "5": 1, "6": 1, "7 to 48": 9}, "modes_that_carry_the_most_heat": [{"branch": 1, "at": "q = (0, 0, 1/9)", "equivalent_wavevectors": 2, "frequency_cm-1": 17, "speed_km_per_s": 2.7, "lifetime_ps": 330, "percent_of_heat": 4.2}, {"branch": 1, "at": "q = (1/7, 0, 0)", "equivalent_wavevectors": 2, "frequency_cm-1": 22, "speed_km_per_s": 2.8, "lifetime_ps": 220, "percent_of_heat": 4.0}, {"branch": 3, "at": "q = (0, 0, 1/9)", "equivalent_wavevectors": 2, "frequency_cm-1": 37, "speed_km_per_s": 5.8, "lifetime_ps": 70, "percent_of_heat": 3.9}, {"branch": 2, "at": "q = (0, 0, 1/9)", "equivalent_wavevectors": 2, "frequency_cm-1": 18, "speed_km_per_s": 2.9, "lifetime_ps": 290, "percent_of_heat": 3.9}, {"branch": 1, "at": "q = (0, 1/7, 0)", "equivalent_wavevectors": 2, "frequency_cm-1": 19, "speed_km_per_s": 2.9, "lifetime_ps": 260, "percent_of_heat": 3.9}, {"branch": 3, "at": "q = (1/7, 0, 1/9)", "equivalent_wavevectors": 4, "frequency_cm-1": 52, "speed_km_per_s": 4.9, "lifetime_ps": 45, "percent_of_heat": 3.8}, {"branch": 3, "at": "q = (1/7, 0, 0)", "equivalent_wavevectors": 2, "frequency_cm-1": 42, "speed_km_per_s": 5.1, "lifetime_ps": 59, "percent_of_heat": 3.5}, {"branch": 2, "at": "q = (1/7, 1/7, 1/9)", "equivalent_wavevectors": 8, "frequency_cm-1": 38, "speed_km_per_s": 3.1, "lifetime_ps": 52, "percent_of_heat": 3.0}], "heat_capacity_weighted_anharmonic_linewidth_percent_of_frequency": 1.4, "cubic_forces_at_classical_thermal_displacements_percent_of_harmonic": 17, "four_phonon_percent_of_heat_carrying_phonons_scattering": 5, "tunnelling_percent_of_conductivity": 3}, "ground_state": {"method": "r²SCAN", "program": "dft", "energy_above_hull_meV_per_atom": 44, "magnetic_order": "none"}, "notes_on_the_results": {"notes": ["The conductivity would be 6% higher without four-phonon scattering, and 1% lower in the relaxation-time approximation.", "Our own correction for the longest sound waves, which phono3py's mesh samples poorly, gives 21% of the conductivity.", "The grains' walls are taken to scatter every phonon. The conductivity in grains includes 0.18 W/(m K) of tunnelling, which was calculated again with the walls' scattering added to the modes' widths. The values by axis within one grain include tunnelling.", "By the fitted force constants, the lowest optical mode at Γ is 73 cm⁻¹, with 58% of its kinetic energy on Cu and 41% on Se (29% on Se2 and 12% on Se1); and the lowest mode of the waves that double the cell, at q = (0, 1/2, 0), is 61 cm⁻¹, with 54% of its kinetic energy on Se (32% on Se2 and 22% on Se1) and 43% on Cu. A mode can be low because its atoms are heavy, so these shares needn't show which atom is held most loosely.", "A separate calculation of its harmonic spectrum, by frozen waves, found no imaginary mode at its own wavevectors."]}, "run_times": {"this_property": ["Drawing of randomly displaced supercells: 2 s on 4 vCPUs (AMD EPYC).", "r²SCAN single point, 90 runs: from 10 s (48 atoms, 2×2×2 k-mesh) to 43 s (80 atoms, 2×2×2 k-mesh) on 16 vCPUs (AMD EPYC), summing to 34 min.", "r²SCAN DFPT permittivity and Born charges with their ground state (16 atoms, 72 k-points, further k-points of its own for the field's response): 61 s on 16 vCPUs (AMD EPYC).", "phono3py and FourPhonon, phonon Boltzmann transport with three-phonon scattering and randomly sampled four-phonon processes, after a fit of force constants to given forces (16 atoms, 441 three-phonon q-points): 3.5 min on 16 vCPUs (AMD EPYC).", "Together these used 10 vCPU-hours."]}}